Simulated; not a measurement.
{"fragment": "C", "formula": "C", "face": "ScSi(010)", "about": "Part of a network of reactions for the thermal atomic layer deposition of ScSi on itself. The slab was cut from the crystal at rev-vdW-DF2's lattice (a = 3.975, b = 9.870, c = 3.658 Å), and is 7.6 Å thick, with its lowest 50% of atoms held and Sc and Si outermost. In rev-vdW-DF2 it had the lowest surface energy of 26 endings of 9 low-index faces that aren't polar, each in its smallest cell, at chemical potentials midway between those of the film's equilibria with its two neighbouring solids. In rev-vdW-DF2's tests of this slab with Cl, CO and an adatom, a finer k-mesh than the energies' moved an energy of adsorption by up to 0.01 eV (0.6%), a wider cell (where the site was the same) by 0.007 eV (0.3%), and more held layers by 0.02 eV (1.1%), where the percentages are of those energies' mean size. Its low work function can bring the program's warning of density in the vacuum, but 7.5 Å more vacuum moved the energies of HN(CH₃)₂, CH₃ and Br by at most 0.001 eV (0.1% of their binding).", "method": "Plane-wave PAW DFT. rev-vdW-DF2 made the structures and vibrations, from starts that learned potentials proposed, and r²SCAN+rVV10, optB88-vdW and RPBE are single points on those structures. optB88-vdW is close kin to rev-vdW-DF2, so their agreement shows little, and RPBE has no dispersion, so it binds large fragments too weakly. A star marks what is adsorbed. Each fragment is alone in its cell on a clean face, where a film that grows is crowded and rough. Energies are electronic, with no zero-point energy unless they say so. The slab is Sc32Si32, with its lowest 32 atoms held, in a cell of 1.16 nm² by 22.5 Å, with a dipole correction. Its k-mesh is 2×2 shifted for structures and 3×3 for energies, which are extrapolated from a Gaussian smearing of 0.2 eV. Each energy had a search for lower electronic states. rev-vdW-DF2's also tested for a magnet, and the other methods have spin only where it found one. Free molecules and solids were relaxed in rev-vdW-DF2 too, in cells and meshes of their own, and each method has one cutoff for them and the slab. Atoms count as bonded within 1.22 times the sum of their covalent radii plus 0.1 Å, and hollows of different stacking aren't told apart. Wavenumbers are with the slab held still, so by the reduced mass the stretch of a bond to one of its atoms is too low, by up to about half where that atom is much the lighter.", "search": "The learned potential PET-MAD relaxed 32 starts, which were made by docking it at random sites. Another learned potential relaxed 48 more starts. DFT relaxed 3 of the proposed structures.", "known_errors": ["Against 9 binding energies of H, O and small molecules on Ru, Rh and Ir, derived from measurements, the mean absolute error was 0.33 eV (29% of the mean size) in rev-vdW-DF2, 0.49 (43%) in r²SCAN+rVV10, 0.33 (29%) in optB88-vdW and 0.29 (25%) in RPBE. In rev-vdW-DF2, all of them were too strong. RPBE's error is mostly that of NH₃ and two alkanes, which it binds too weakly or not at all. In rev-vdW-DF2, 7 differences between them of over 0.2 eV (0.61 on average) were 25% off, and 100% had the right sign. So rev-vdW-DF2 missed our pass mark (0.2 eV and 25%, with differences under 50% off and 85% right in sign). Trends between faces are barely tested. No measured case had a halogen, a precursor or a large ligand, or was on Mo or a compound.", "A random 75 early fragments were searched again, about three times as hard and from another seed. In rev-vdW-DF2 that found a state over 0.1 eV lower (3% of a mean formation energy) in 6 of them, by at most 0.8 eV. The larger ones among them had had about 50 to 65 starts on PET-MAD, where later ones have 112."], "formation_energy_eV": {"reaction": "CH4(g) → C* + 2 H2(g)", "rev-vdW-DF2": 2.24, "r²SCAN+rVV10": 2.45, "optB88-vdW": 2.2, "RPBE": 2.67, "range": "0.47 eV, 20% of their mean size (0.25 eV without RPBE)", "signs": "agree"}, "in_rev-vdW-DF2": {"bonded": "C to 3 Sc and 2 Si", "bonds_to_the_slab_Å": {"C1–Si(s)": [1.89, 1.89], "C1–Sc(s)": [2.09, 2.09, 2.47]}, "bader_charge_e": -2.37, "work_function_eV": {"clean": 2.93, "with_it": 2.95}, "d_band_centre_of_the_bonded_atoms_when_clean_eV": 1.55, "largest_move_of_a_slab_atom_Å": 0.28, "wavenumbers_cm-1": "240 649 714", "poses_and_their_eV_above_it_on_the_structures_mesh": [["C to 3 Sc and 2 Si", 0.0], ["C to 4 Sc and 1 Si", 0.1], ["C to 2 Sc and 2 Si", 0.1]], "structure_Å": "C1 0.00 0.00 -0.03; Sc(s) 0.00 0.00 -2.51; Si(s) -1.38 1.27 -0.24; Si(s) 1.38 -1.27 -0.24; Sc(s) 1.41 1.54 0.10; Sc(s) -1.41 -1.54 0.10"}, "run_times": ["a search for a fragment's poses with the learned potential PET-MAD (65 atoms): 40 s on 16 vCPUs (Intel Xeon).", "relaxations with a learned potential, and not DFT (65 atoms): 6 s on one shared H100.", "rev-vdW-DF2 relaxation of a slab, 4 runs (64 to 65 atoms): 66 to 117 s each on 16 vCPUs (Intel Xeon).", "rev-vdW-DF2 single point on a slab, with a search for lower electronic states, 4 runs (64 to 65 atoms): 38 to 267 s each on 16 vCPUs (AMD EPYC, Intel Xeon).", "r²SCAN+rVV10 single point on a slab, with a search for lower electronic states, 2 runs (64 to 65 atoms): 262 to 267 s each on 16 vCPUs (Intel Xeon).", "optB88-vdW single point on a slab, with a search for lower electronic states, 2 runs (64 to 65 atoms): 47 to 118 s each on 16 vCPUs (AMD EPYC, Intel Xeon).", "RPBE single point on a slab, with a search for lower electronic states, 2 runs (64 to 65 atoms): 33 to 60 s each on 16 vCPUs (AMD EPYC, Intel Xeon).", "rev-vdW-DF2 force constants of an adsorbate by finite differences in the DFT code (65 atoms): 72 s on 16 vCPUs (AMD EPYC)."]}